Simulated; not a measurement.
{"formula": "CuAuSe4", "space_group": "P2_1/m", "property": "point defect", "of": {"defect": "Cu vacancy"}, "method": {"name": "r²SCAN supercell at one k-point, searched from several starting structures in PBEsol, corrected for its size, and set against HSE06's band edges", "program": "VASP 6.6.1, with our DFT code for the band edges and the permittivity, and pydefect 0.10.1 for the correction"}, "notes": ["Charges from +3 to −1 were calculated, in a supercell of 48 atoms whose images lie 11.0 Å apart. There, at one mean-value k-point, away from Γ, VASP relaxed eleven defect structures with PBEsol, and then, with r²SCAN, the best at each charge that the defect held. A relaxation stops, often at its first step in the second functional, once it is predicted to gain under 4 meV more in the first or 8 meV in the second, and that gain is counted. One that runs out of steps may have up to 50 meV left. The size correction (after Kumagai and Oba) uses a static permittivity of 12 to 22 by axis.", "The remaining notes are on the crystal's structure and ground state.", "r²SCAN puts Cu's and Ag's filled d levels too high, so such a compound's gap is typically 0.6 to 1.1 eV too narrow, and can close."], "values": {"host_band_gap_eV": 0.48, "stable_charges": [0, -1], "transition_levels": [{"charges": "0/-1", "above_valence_band_eV": 0.03, "below_conduction_band_eV": 0.46, "kind": "shallow acceptor"}], "formation_energy_with_fermi_level_at_valence_band_top_eV": {"0": 0.69, "-1": 0.72}, "formation_energy_with_fermi_level_in_mid_gap_eV": 0.48, "growth_for_these_energies": {"favours_the_defect": "most", "chemical_potentials_from_elements_at_0_K_eV": {"Cu": -0.44}, "in_equilibrium_with": ["elemental Se", "solid AuSe from the Materials Project"]}, "opposite_growth": {"chemical_potentials_from_elements_at_0_K_eV": {"Cu": -0.39}, "in_equilibrium_with": ["solid AuSe from the Materials Project", "solid CuSe from our own calculations"], "adds_to_formation_energy_eV": 0.04}}, "structure": {"cell": {"a": 4.488, "b": 7.453, "c": 8.124, "beta": 93.62}, "sites": [["Cu", "2e", 0.4605, 0.25, 0.3385], ["Au", "2a", 0, 0, 0], ["Se", "2e", 0.5676, 0.25, 0.632], ["Se", "2e", 0.6541, 0.25, 0.0675], ["Se", "4f", 0.1038, 0.4995, 0.3054]], "relaxed_in": "r²SCAN", "starting_structure": "a measured one from the Crystallography Open Database"}, "ground_state": {"method": "r²SCAN", "program": "our DFT code", "energy_above_hull_meV_per_atom": 0, "magnetic_order": "none"}, "notes_on_the_results": {"notes": ["Aligned by the mean electrostatic potential, HSE06's valence-band top lies 0.36 eV below r²SCAN's, and its conduction-band bottom 0.02 eV above r²SCAN's, whose gap is 0.10 eV with the supercell's settings. These values leave out spin–orbit coupling, which widens the ground state's gap by 0.02 eV. Unless it is said below, a deep level stays put while those edges move, so its depth changes by that edge's shift.", "The level (0/−1) is shallow: no deeper state of its hole was found by a search that began in PBEsol, and a hydrogen-like model with a calculated band mass of 0.56 free-electron masses binds it by roughly 0.026 eV.", "At a charge of −1, its 4 nearest Se (at first 2.40 to 2.46 Å away) move about 0.05 Å outwards."], "on_the_method": {"known_error": "This sort of defect wasn't checked systematically, but donors' levels deeper than 0.1 eV were 0.4 eV from measured ones on average, and anion vacancies' 0.6 eV; formation energies were 0.5 eV off for Schottky and Frenkel pairs, nearly all in halides, and a like calculation of neutral oxygen vacancies was 0.8 eV off."}}, "run_times": {"this_property": ["Our DFT code, r²SCAN single point (12 atoms, 45 k-points): 13 s on 4 vCPUs (Intel Xeon).", "Our DFT code, HSE06 single point with band energies (12 atoms, 54 k-points, bands at 8 k-points): 5.4 min on 16 vCPUs (Intel Xeon).", "Our DFT code, HSE06 single point (12 atoms, 54 k-points): 2.1 min on 16 vCPUs (Intel Xeon).", "Our DFT code, r²SCAN single point with band energies (12 atoms, 72 k-points, bands at 4 k-points): 19 s on 4 vCPUs (Intel Xeon).", "Our DFT code, r²SCAN DFPT Γ-point phonons, permittivity and Born charges with their ground state (12 atoms, 160 k-points, further k-points of its own for the field's response): 6.1 min on 16 vCPUs (AMD EPYC).", "pydefect, finite-size charge corrections, 10 runs: 2 to 4 s each on 4 vCPUs (AMD EPYC), summing to 26 s.", "Its runs, timed or not, include those on the perfect crystal, and any on an element, but not those behind its hull of competing phases."]}}